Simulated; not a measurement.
{"formula": "In2Ga3Bi", "space_group": "C2/m", "property": "orbital make-up of the electronic states", "method": {"name": "r²SCAN, with Löwdin's projections of the states", "program": "our DFT code", "known_error": "In our tests on 61 crystals, our DFT code and VASP agreed within 0.05 eV on a centre and 1 point on a share nine times in ten, but another choice of orbitals often changes a share by 10 to 60% of itself, and typically moves a centre by 0.1 eV, or by 0.3 for an early metal's d and 0.7 for a metal's p."}, "notes": ["Our DFT code projects the states on free atoms' orbitals, made orthogonal by Löwdin's method, and our own script averages over energy, so counts and shares are approximate.", "A shell's centre is the mean energy of the middle 80% of its filled states, over all its element's atoms, and its marks are the means around their 10% and 90% points. Its count includes its share of the bonds, so a formally empty shell has one too.", "Energies are from the Fermi level, and states are counted down to −17 eV. A shell may have gaps between its marks, so its centre is a mean and needn't be a level. Weight in a distant band can pull a mark far out, and the centre too.", "Densities of states are of both spins, and are converged to about 5%, except beside narrow peaks and in dips. Those at the Fermi level are averaged over about 0.1 eV, so beside a steep edge they take in its tail.", "The rest of the states lies in shells that aren't named, such as most elements' outer s, or in no orbital, as between the atoms.", "These states are calculated without spin–orbit coupling, which would split Bi 6p and In 5p."], "caution": "The crystal's structure or ground state is in some doubt; see the notes after the results.", "structure": {"cell": {"a": 15.95, "b": 4.351, "c": 10.696, "beta": 124.11}, "sites": [["In", "4i", 0.0227, 0, 0.3769], ["In", "4i", 0.3376, 0, 0.6725], ["Ga", "4i", 0.1245, 0, -0.0625], ["Ga", "4i", 0.2606, 0, 0.8854], ["Ga", "4i", 0.4627, 0, 0.0763], ["Bi", "4i", 0.3129, 0, 0.3545]], "relaxed_in": "r²SCAN", "starting_structure": "a calculated one from the Alexandria database"}, "values": {"filled_shells": {"In 5s": {"electrons_per_atom": 1.3, "centre_eV": -4.72, "lower_mark_eV": -7.8, "upper_mark_eV": -1.1}, "In 5p": {"electrons_per_atom": 1.6, "centre_eV": null, "lower_mark_eV": null, "upper_mark_eV": -0.7}, "Ga 4s": {"electrons_per_atom": 1.1, "centre_eV": -6.25, "lower_mark_eV": -9.8, "upper_mark_eV": -1.9}, "Ga 4p": {"electrons_per_atom": 2.0, "centre_eV": -3.69, "lower_mark_eV": null, "upper_mark_eV": -0.7}, "Bi 6s": {"electrons_per_atom": 1.7, "centre_eV": -10.71, "lower_mark_eV": -11.9, "upper_mark_eV": -4.6}, "Bi 6p": {"electrons_per_atom": 3.1, "centre_eV": -2.73, "lower_mark_eV": -6.3, "upper_mark_eV": -0.6}}, "states_at_the_fermi_level_per_eV_per_atom": 0.38, "mean_states_per_eV_per_atom_in_ranges_from_the_fermi_level": {"−1.5 to 0 eV": 0.41, "−0.3 to 0 eV": 0.34, "0 to 0.3 eV": 0.42, "0 to 1.5 eV": 0.43}, "shares_at_the_fermi_level_percent": {"Ga 4p": 36, "In 5p": 23, "Bi 6p": 19, "In 5s": 11, "Ga 4s": 7, "Bi 6s": 2, "the rest": 2}, "states_at_the_fermi_level_per_eV_per_atom_of_its_element": {"In 5s": 0.13, "In 5p": 0.26, "Ga 4s": 0.054, "Ga 4p": 0.27, "Bi 6s": 0.037, "Bi 6p": 0.43}}, "ground_state": {"method": "r²SCAN", "program": "our DFT code", "energy_above_hull_meV_per_atom": 112, "magnetic_order": "none"}, "notes_on_the_results": {"notes": ["Part of In 5p lies far down, among the s bands, which pull its lower mark down to −9.9 eV, and can pull its centre too, which comes out at −3.53 eV, so neither is given as a value.", "Part of Ga 4p lies far down, among the s bands, which pull its lower mark down to −8.7 eV, so that isn't given as a value.", "Within 1.5 eV of the Fermi level the density of states, per eV and atom and averaged over about 0.1 eV, is highest (0.51) at −1.45 eV. Within 1.5 eV of the Fermi level it is lowest (0.33) at −0.15 eV.", "The remaining notes are on the crystal's structure and ground state.", "The crystal's relaxation moved far from the starting structure."]}, "run_times": {"this_property": ["Our DFT code, r²SCAN single point with density of states (12 atoms, 9×9×9 k-mesh, 16×16×16 k-mesh for the density of states): 4.2 min on 16 vCPUs (AMD EPYC)."]}}